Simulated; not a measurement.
{"material": "amorphous Al₇₄Y₁₅Ti₁₁ oxide", "nominal_atomic_percent": {"Al": 28.96, "O": 60.86, "Ti": 4.31, "Y": 5.87}, "how_its_cells_were_made": "The learned potential PET-MAD-S 1.6 cooled 6 melts of about 98 atoms (starting temperature 2900 to 3400 K) at 63 to 75 K/ps, with its pressure corrected to DFT's, to 45% of their starting temperature, and then to 300 K in a few ps. VASP, in r²SCAN+rVV10 without spin, then relaxed each glass's atoms and volume at 0 K. Springs kept the hot anions from pairing. So fast a quench leaves more disorder than a real glass has, and the composition may really crystallise or unmix.", "cell": "Number 2 of 6. One cell's values scatter about the glass's.", "atoms_in_the_cell": {"Al": 30, "O": 62, "Ti": 4, "Y": 6}, "structure": {"method": "A learned potential's quench, last relaxed in r²SCAN+rVV10 by our DFT code.", "cubic_cell_side_angstrom": 10.585, "positions_angstrom": {"Al": [[2.36, 9.94, 3.18], [10.1, 5.0, 7.28], [10.34, 8.13, 9.76], [10.33, 5.4, 10.47], [9.16, 9.34, 4.35], [2.85, 4.66, 10.46], [4.9, 2.69, 2.97], [4.22, 4.95, 7.5], [0.25, 1.17, 6.15], [10.19, 9.64, 1.78], [6.64, 3.64, 9.36], [6.16, 5.35, 3.63], [7.21, 4.2, 6.55], [3.14, 1.56, 0.78], [0.51, 6.37, 3.66], [7.45, 4.21, 1.48], [0.59, 2.6, 0.27], [3.33, 5.26, 2.93], [7.61, 2.01, 4.25], [5.74, 1.34, 0.14], [6.7, 1.63, 7.42], [7.19, 9.15, 9.88], [5.43, 9.83, 7.48], [8.48, 1.35, 0.5], [2.71, 10.07, 6.32], [0.55, 1.28, 2.89], [9.85, 3.91, 2.71], [3.96, 9.5, 9.65], [7.49, 6.62, 10.09], [9.62, 2.76, 8.39]], "O": [[3.38, 10.02, 4.64], [3.42, 3.57, 3.48], [6.42, 5.2, 5.32], [4.09, 0.5, 10.26], [9.85, 4.52, 8.93], [2.27, 0.86, 2.24], [5.93, 4.49, 7.84], [3.52, 9.68, 7.89], [8.97, 8.22, 6.87], [2.18, 5.92, 4.16], [0.56, 8.9, 0.58], [5.92, 4.04, 2.49], [7.35, 2.54, 5.93], [9.7, 0.74, 1.64], [10.34, 7.71, 4.54], [0.45, 8.71, 8.2], [9.68, 2.13, 10.06], [9.24, 4.58, 1.19], [3.03, 5.74, 1.27], [0.49, 2.82, 2.06], [10.2, 10.03, 5.84], [7.18, 2.64, 0.49], [7.61, 8.37, 4.58], [9.82, 1.1, 7.63], [7.05, 7.96, 0.63], [5.14, 0.88, 6.84], [0.53, 10.05, 3.29], [2.61, 8.34, 2.56], [8.31, 3.13, 3.09], [5.42, 8.71, 6.14], [1.75, 1.52, 10.19], [9.22, 6.79, 10.19], [7.15, 0.2, 0.18], [5.61, 9.42, 9.16], [0.54, 1.9, 4.56], [7.85, 2.93, 8.22], [7.4, 6.1, 2.64], [4.77, 1.62, 1.62], [7.07, 7.5, 8.66], [3.12, 8.16, 10.24], [7.36, 10.49, 7.51], [5.89, 1.7, 3.98], [3.66, 3.12, 10.49], [2.01, 8.45, 6.13], [10.5, 4.77, 4.07], [6.88, 5.02, 10.46], [0.08, 3.33, 6.86], [5.66, 8.8, 2.91], [8.19, 0.35, 4.31], [0.55, 6.55, 1.93], [0.69, 6.23, 6.87], [1.03, 6.71, 9.93], [1.14, 4.23, 10.57], [3.93, 6.45, 6.67], [1.93, 0.98, 6.73], [3.4, 5.41, 9.0], [8.86, 8.87, 2.54], [5.7, 2.1, 9.04], [3.27, 3.58, 6.91], [4.68, 6.21, 3.49], [8.95, 9.41, 9.5], [8.51, 5.35, 6.71]], "Ti": [[0.18, 7.97, 6.35], [9.17, 9.92, 7.69], [1.93, 7.44, 1.05], [7.2, 7.95, 2.55]], "Y": [[1.76, 3.76, 5.22], [3.73, 7.6, 4.83], [2.44, 7.27, 8.24], [6.02, 10.14, 4.51], [3.35, 1.89, 8.37], [7.11, 7.15, 6.49]]}}, "density": {"method": "The volume that VASP's r²SCAN+rVV10 gave after the learned potential's quench.", "known_error": "It was 4% from the measured density (root mean square) in 45 oxide glasses and dense films.", "g_per_cm3": 3.54}, "thermal_conductivity": {"method": "Calculated by the harmonic theory of Allen and Feldman, in r²SCAN+rVV10 without spin, by our plane-wave PAW DFT code. That relaxed the cell's atoms again at its volume, to 0.003 eV/Å, and found its force constants by perturbation theory, at 500 eV and Γ. They were interpolated to 4×4×4 wavevectors, with the long-ranged forces of the Born charges. A mode's diffusivity sums its couplings to the others by the heat flux, and we gave that sum's delta function a Gaussian's standard deviation of 1.4 meV, which is four spacings of the lower half of the modes. The modes have Bose–Einstein statistics, and the structure is frozen at every temperature. Anharmonicity, the long free paths of sound waves, any electrons' heat and a film's interfaces are left out.", "known_error": "It usually reads low, and it failed its check on films. For about 55 bulk oxide glasses at room temperature, it gave a median 0.8 of the measured value, and 0.65 to 1.1 for eight in ten. About a quarter of those were measured as diffusivities, which we multiplied by our own heat capacities. For 19 oxide and nitride films the median was 0.8 too, but that range was 0.5 to 1.6, and it predicted the changes between one laboratory's films no better than assuming none. In–Zn and In–Ga–Zn oxides read 0.45 to 0.75, and no oxide of Hf or Zr could be checked. Other temperatures are nearly unchecked, and the cold values can be much lower still, as Si₃N₄'s was at 100 K.", "at_300_k_w_per_m_k": 1.24, "along_x_y_and_z_at_300_k_w_per_m_k": [1.13, 1.32, 1.26], "by_temperature_w_per_m_k": {"100 K": 0.512, "150 K": 0.78, "200 K": 0.981, "250 K": 1.13, "300 K": 1.24, "400 K": 1.38, "500 K": 1.46, "600 K": 1.51}}, "dielectric_response": {"method": "Perturbation theory in r²SCAN+rVV10 by our DFT code, on a shifted 2×2×2 mesh, with the ions' part from the harmonic modes at Γ. One soft mode can dominate that part in a cell.", "known_error": "These weren't themselves checked against measurements. In 356 oxide cells both constants were a median 2% above those of a method in VASP, whose static constant erred by about 25% against measured oxides. That one was 1.6 to 1.8 times too high for five of nine films with much La or Zr, and only 0.4 to 0.6 of the four highest measured constants, those of Nb₂O₅, SrTa₂O₆, LaLuO₃ and a bismuth borate.", "electronic_dielectric_constant": 3.19, "static_dielectric_constant": 11.9, "mean_born_charges_e": {"Al": 2.8, "O": -1.99, "Ti": 4.34, "Y": 3.67}}, "run_times": ["r²SCAN+rVV10 relaxation, perturbation theory with a field and Allen–Feldman sums in our DFT code (102 atoms): 418 s on 16 vCPUs (AMD EPYC)."]}